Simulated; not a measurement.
{"formula": "Ti2V4Al3C3", "space_group": "C2/c", "property": "Bader charges", "method": {"name": "r²SCAN, with Bader's analysis of the density", "program": "our DFT code", "known_error": "In our tests on over 100 crystals, our DFT code's and VASP's mean charges of an element differed by 0.01 e in the median, and by about 0.3 e at most, in perchlorates, where our DFT code's match a calculation with all the electrons."}, "notes": ["A Bader charge is not an oxidation state: in a salt it's usually smaller, and in an alloy it also counts how the atoms share the space.", "Our own script averages the atoms' charges, and gives any maximum of the density on a bond between two like atoms of a non-metal or metalloid to those atoms.", "Electrons between the atoms, as in an electride, count as an atom's unless the density has a maximum there."], "values": {"mean_charges_e": {"Ti": 1.42, "V": 1.05, "Al": -0.5, "C": -1.85}, "mean_basin_volumes_Å3": {"Ti": 9.7, "V": 10.3, "Al": 18.2, "C": 11.1}}, "structure": {"cell": {"a": 8.804, "b": 5.082, "c": 13.621, "beta": 102.54}, "sites": [["Ti", "8f", 0.0508, 0.0821, 0.9075], ["V", "8f", 0.1109, 0.4131, 0.0824], ["V", "8f", 0.2241, 0.4183, 0.4176], ["Al", "4e", 0, 0.5538, 0.25], ["Al", "8f", 0.1816, 0.0976, 0.2509], ["C", "4c", 0.25, 0.25, 0], ["C", "8f", 0.0849, 0.2548, 0.4999]], "relaxed_in": "r²SCAN", "starting_structure": "a calculated one from the Open Quantum Materials Database"}, "ground_state": {"method": "r²SCAN", "program": "our DFT code", "energy_above_hull_meV_per_atom": 0, "magnetic_order": "none"}, "run_times": {"this_property": ["Our DFT code, r²SCAN single point with Bader charges (24 atoms, 300 k-points): 36 s on 16 vCPUs (AMD EPYC)."]}}